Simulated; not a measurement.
{"formula": "V2MoO8", "space_group": "Cm", "property": "dielectric response", "method": {"name": "r²SCAN perturbation theory for the field, and r²SCAN+rVV10 finite displacements for the vibrations, at 0 K", "program": "dft", "known_error": "In our tests against measurements, in r²SCAN, electronic permittivities over 5, in transition metals' compounds, were typically 16% too high (12 crystals)."}, "notes": ["In our tests on crystals that have gaps under 1.5 eV and no Pb or Bi, the electronic permittivity was up to 40% off.", "The indices and the reflectance, at normal incidence, hold well below the gap and above the vibrations, and the polarisability is by Clausius and Mossotti's relation. A single permittivity is a mean over directions, and the single index and the reflectance follow from the mean electronic permittivity. The principal indices are listed lowest first, and the birefringence is their spread.", "Tensors have x along a and y in the plane of a and b, and a Born tensor is that of the atom at its site's listed position, with a row for each direction of the field. An element's sites are numbered in the structure's order.", "The listed frequencies are harmonic, at Γ and transverse, with each degenerate set given once, and a negative one is imaginary. Stability away from Γ wasn't calculated.", "The remaining notes are on the crystal's structure and ground state.", "The gap in r²SCAN+rVV10 is typically 20 to 30% too narrow, by our tests."], "values": {"static_permittivity": null, "electronic_permittivity": 5.73, "ionic_permittivity": null, "refractive_index": 2.39, "principal_refractive_indices": [1.983, 2.543, 2.608], "birefringence": 0.625, "reflectance_below_the_gap": 0.169, "electronic_polarisability_Å3_per_formula_unit": 20.8, "static_permittivity_tensor": null, "electronic_permittivity_tensor": [[6.79, 0, -0.19], [0, 6.47, 0], [-0.19, 0, 3.95]], "born_charges_e": [{"site": "V1", "mean": 5.91, "tensor": [[7.3, 0, -0.5], [0, 6.45, 0], [-0.37, 0, 3.98]]}, {"site": "V2", "mean": 5.78, "tensor": [[7.31, 0, -0.46], [0, 6.18, 0], [-0.34, 0, 3.85]]}, {"site": "Mo", "mean": 9.04, "tensor": [[10.53, 0, -0.12], [0, 11.55, 0], [-0.36, 0, 5.05]]}, {"site": "O1", "mean": -1.35, "tensor": [[-0.68, 0, 0.13], [0, -0.69, 0], [0.04, 0, -2.68]]}, {"site": "O2", "mean": -3.4, "tensor": [[-7.79, 0, 1.83], [0, -1.48, 0], [0.95, 0, -0.95]]}, {"site": "O3", "mean": -1.64, "tensor": [[-0.84, 0, 0.07], [0, -0.82, 0], [0.01, 0, -3.26]]}, {"site": "O4", "mean": -3.37, "tensor": [[-7.84, 0, 0.18], [0, -1.45, 0], [0.29, 0, -0.82]]}, {"site": "O5", "mean": -1.31, "tensor": [[-0.67, 0, 0.24], [0, -0.65, 0], [0.08, 0, -2.6]]}, {"site": "O6", "mean": -2.98, "tensor": [[-2.8, 0, -0.69], [0, -5.29, 0], [-0.18, 0, -0.84]]}, {"site": "O7", "mean": -3.78, "tensor": [[-1.76, 0, 0], [0, -8.68, 0], [0.06, 0, -0.88]]}, {"site": "O8", "mean": -2.9, "tensor": [[-2.75, 0, -0.69], [0, -5.12, 0], [-0.2, 0, -0.84]]}], "infrared_active_frequencies_cm-1": [-117, 91, 130, 141, 144, 174, 210, 224, 262, 267, 278, 281, 304, 311, 319, 327, 361, 381, 427, 436, 436, 519, 541, 571, 663, 733, 922, 971, 1004, 1021], "permittivity_that_each_adds": null, "other_optical_frequencies_cm-1": [], "highest_polar_longitudinal_frequency_cm-1": 1083}, "structure": {"cell": {"a": 18.887, "b": 3.633, "c": 4.149, "beta": 89.89}, "sites": [["V", "2a", 0, 0, 0], ["V", "2a", 0.3788, 0, 0.7864], ["Mo", "2a", 0.1889, 0, 0.8064], ["O", "2a", 0.0019, 0, 0.3804], ["O", "2a", 0.0907, 0, 0.891], ["O", "2a", 0.1891, 0, 0.3983], ["O", "2a", 0.2881, 0, 0.8865], ["O", "2a", 0.3781, 0, 0.4059], ["O", "2a", 0.4812, 0, 0.9015], ["O", "2a", 0.6897, 0, 0.9081], ["O", "2a", 0.8983, 0, 0.8864]], "relaxed_in": "r²SCAN+rVV10", "starting_structure": "a calculated one from the Alexandria database"}, "ground_state": {"method": "r²SCAN+rVV10", "program": "dft", "energy_above_hull_meV_per_atom": 31, "magnetic_order": "none"}, "notes_on_the_results": {"notes": ["The static permittivity is too unsure to count as a result. A vibration at Γ is imaginary, at 117i cm⁻¹, so in r²SCAN+rVV10 the crystal would distort, unless zero-point motion or heat holds it. The ions' response holds only at a minimum. Moving the atoms along the vibration at 117i cm⁻¹ would lower the space group to P1. From the electrons and the real vibrations alone, the static permittivity would be 54.5 along b, and from 5.55 to 80.8 in the plane of a and c, with a mean of 46.9. That leaves out a polar vibration that came out imaginary or at zero, so a real crystal's value may be far higher for a field along that vibration's dipole.", "The lowest optical vibration's kinetic energy is 60% Mo and 33% O, and the highest one's 78% O and 22% V.", "By site, the lowest vibration's kinetic energy is 60% Mo, 12% O4 and 12% O2."]}, "run_times": {"this_property": ["r²SCAN+rVV10 finite-difference Γ-point phonons with their ground state (11 atoms, 100 k-points): 75 s on 16 vCPUs (AMD EPYC).", "r²SCAN DFPT permittivity and Born charges with their ground state (11 atoms, 100 k-points, further k-points of its own for the field's response): 14 s on 16 vCPUs (AMD EPYC).", "Together these used 24 vCPU-minutes."]}}